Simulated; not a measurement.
{"formula": "BiNbO4", "space_group": "P-1", "property": "Seebeck coefficient against doping and temperature", "of": {"carriers": "holes"}, "method": {"name": "Boltzmann equation at a constant relaxation time, on HSE06's bands with spin–orbit coupling, as our own script fitted them to its levels and r²SCAN's", "program": "The DFT code and BoltzTraP2 26.3.1"}, "notes": ["BoltzTraP2 interpolated the bands from 279 k-points that symmetry leaves distinct, and misses further points near the edges by about 1 meV.", "Each mass is that of one parabolic band with as many holes and the same conductivity or Seebeck coefficient.", "While one sign of carrier conducts, the coefficient depends on how the relaxation time changes with energy, and not on its length. The second set of values has scattering in proportion to the density of states, which in doped crystals missed measurements by more, nearly always falling short, and sometimes had the wrong sign.", "The highest power factor is sought among the dopings of 10¹⁷ to 10²¹ per cm³ that give the coefficient the carriers' own sign, and leave the Fermi level within 0.5 eV of the gap.", "Doping only moves the Fermi level in the static crystal's bands, which is crude at 10²¹ per cm³. Phonon drag and polarons are left out, and whether the crystal can be so doped or so heated isn't calculated.", "The remaining notes are on the crystal's structure and ground state.", "A real form can lie above another if it is made at high pressure or temperature. DFT can also misrank two forms, as r²SCAN puts rutile above anatase, and hcp Co above bcc.", "With spin–orbit coupling a gap in r²SCAN is usually too narrow, so it needn't be nearer the real one than the gap without."], "caution": "Some of these results are doubtful; see the notes after them.", "values": {"net_doping_per_cm3": [1e+18, 1e+19, 1e+20, 1e+21], "seebeck_coefficient_microvolt_per_K": {"300 K": [599, 401, 204, 38], "600 K": [659, 460, 262, 73], "900 K": [694, 495, 297, 104]}, "seebeck_coefficient_with_scattering_by_density_of_states_microvolt_per_K": {"300 K": [580, 382, 188, 10], "600 K": [634, 436, 237, 34], "900 K": [664, 465, 266, 63]}, "seebeck_coefficient_by_axis_microvolt_per_K": {"best conducting": {"300 K": [601, 403, 206, 37], "600 K": [658, 460, 261, 69], "900 K": [690, 492, 294, 97]}, "second": {"300 K": [596, 398, 201, 35], "600 K": [655, 456, 258, 67], "900 K": [690, 491, 293, 99]}, "third": {"300 K": [598, 400, 208, 93], "600 K": [712, 514, 320, 159], "900 K": [771, 573, 376, 186]}}, "conductivity_over_relaxation_time_1e18_per_ohm_m_s": {"300 K": [0.018, 0.18, 1.7, 13], "600 K": [0.015, 0.15, 1.5, 11], "900 K": [0.012, 0.12, 1.1, 8.6]}, "conductivity_over_relaxation_time_by_axis_1e18_per_ohm_m_s": {"best conducting": {"300 K": [0.032, 0.32, 3.2, 24], "600 K": [0.027, 0.27, 2.7, 20], "900 K": [0.021, 0.21, 2.1, 15]}, "second": {"300 K": [0.02, 0.2, 1.9, 14], "600 K": [0.016, 0.16, 1.6, 11], "900 K": [0.012, 0.12, 1.2, 8.8]}, "third": {"300 K": [0.0015, 0.014, 0.14, 1.4], "600 K": [0.0015, 0.015, 0.15, 1.7], "900 K": [0.0016, 0.016, 0.16, 1.7]}}, "fermi_level_below_the_valence_band_top_eV": {"300 K": [-0.13, -0.06, 0.0, 0.15], "600 K": [-0.3, -0.18, -0.05, 0.13], "900 K": [-0.49, -0.31, -0.13, 0.1]}, "conductivity_mass_in_electron_masses": {"300 K": [1.6, 1.6, 1.6, 2.2], "600 K": [1.9, 1.9, 1.9, 2.6], "900 K": [2.4, 2.4, 2.5, 3.3]}, "seebeck_mass_in_electron_masses": {"300 K": [2.3, 2.3, 2.1, 1.3], "600 K": [1.8, 1.8, 1.7, 1.2], "900 K": [1.6, 1.6, 1.5, 1.3]}, "highest_power_factor_over_relaxation_time_1e10_W_per_m_K2_s": {"300 K": 7.5, "600 K": 12, "900 K": 13}, "doping_at_that_power_factor_per_cm3": {"300 K": 1e+20, "600 K": 3e+20, "900 K": 4e+20}, "seebeck_coefficient_at_that_power_factor_microvolt_per_K": {"300 K": 172, "600 K": 184, "900 K": 189}, "gap_of_these_bands_eV": 3.68}, "structure": {"cell": {"a": 5.543, "b": 7.651, "c": 7.973, "alpha": 77.79, "beta": 89.74, "gamma": 92.86}, "sites": [["Bi", "2i", 0.2169, 0.1667, 0.1264], ["Bi", "2i", 0.2651, 0.1219, 0.6282], ["Nb", "2i", 0.255, 0.6747, 0.1779], ["Nb", "2i", 0.2768, 0.6554, 0.6783], ["O", "2i", 0.0386, 0.8442, 0.6472], ["O", "2i", 0.0626, 0.4534, 0.7177], ["O", "2i", 0.0586, 0.894, 0.1765], ["O", "2i", 0.2011, 0.6704, 0.9515], ["O", "2i", 0.3434, 0.6808, 0.4472], ["O", "2i", 0.4209, 0.448, 0.2286], ["O", "2i", 0.4599, 0.1701, 0.8612], ["O", "2i", 0.4943, 0.104, 0.3219]], "relaxed_in": "r²SCAN", "starting_structure": "a measured one from the Crystallography Open Database"}, "ground_state": {"method": "r²SCAN", "program": "dft", "energy_above_hull_meV_per_atom": 8, "magnetic_order": "none"}, "notes_on_the_results": {"notes": ["The bands are r²SCAN's, corrected by a fit to HSE06's own levels at 37 k-points. Near the edges the fit misses a point that is left out of it by about 2 meV, on average.", "The bands have a gap of 3.68 eV, against a gap of 2.94 eV in r²SCAN with spin–orbit coupling.", "Within 0.3 eV of their top, the valence bands have maxima at Γ (one valley).", "The values without an axis are for grains of all orientations side by side. In so low a symmetry the axes are the conductivity's principal ones, which are found anew at each doping and temperature. It can conduct under 5% as well along the third as it does at best, so the coefficient there is of little use.", "The remaining notes are on the crystal's structure and ground state.", "The crystal lies 8 meV per atom above another structure of this formula, a measured one (COD 1532718) in space group Pnna.", "Without spin–orbit coupling, a wide gap in r²SCAN of an oxide of Bi is typically within about 10% of the measured edge of absorption."], "on_the_method": {"known_error": "In our only tests with gaps over 1 eV in r²SCAN, on three oxides and TiCoSb, whose gaps reach 2.2 eV, it fell short of all 14 measured coefficients, typically by a third."}}, "run_times": {"this_property": ["r²SCAN+SOC single point with band energies, 7 runs (24 atoms, 30 k-points): from 23 s (bands at 7 k-points) to 78 s (bands at 60 k-points) on 16 vCPUs (AMD EPYC), summing to 5.9 min.", "Gaussian-process model of a hybrid's correction to the bands, 3 runs: 2 s each on 4 vCPUs (Intel Xeon), summing to 6 s.", "HSE06+SOC single point with band energies, 4 runs (24 atoms, 12 k-points, light settings): from 1.8 min to 2.3 min (both of those: bands at 9 k-points) on 32 vCPUs (AMD EPYC), summing to 8.3 min.", "BoltzTraP2, band interpolation and Boltzmann transport (24 atoms, 13 bands, 279 irreducible k-points): 4 s on 4 vCPUs (Intel Xeon).", "BoltzTraP2, band interpolation and search for valleys (24 atoms, 13 bands, 279 irreducible k-points): 2 s on 4 vCPUs (Intel Xeon).", "Together these used 6.0 vCPU-hours."]}}